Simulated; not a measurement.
{"formula": "Nb2Fe3Rh", "space_group": "P6_3/mmc", "property": "magnetic ground state among collinear orders", "method": {"name": "r²SCAN", "program": "dft", "known_error": "On metals of V to Ni other than oxides and halides in our tests, it told rightly whether a magnet has a net moment or is an antiferromagnet in 82 of 96, made strong magnets' net moments 14% too large on average, and gave moments to 13 of 22 that have no magnetic order. Its competing phases and elements may have used any of our builds. Put on one zero, their energies agreed within 0.13 meV per atom in nine of ten, but about one magnetic run in fifty ended in another state."}, "notes": ["The moments are spins alone, and a site's is that within a sphere whose radius is about 0.4 of its atom's shortest bond.", "r²SCAN puts the magnetic metals Cr, Fe and Co too low in energy beside many of their compounds, so one that has been made can seem unstable, most of all where that element is among its competing phases.", "Plain r²SCAN's moments in the antiferromagnetic metals that we tested were about right where the measured ones are large, but 1 to 2 μB too high where those are about 2 μB or less. Plain r²SCAN also gives moments, small or large, to many metals that have no magnetic order."], "caution": "Some of these results are doubtful; see the notes after them.", "structure": {"cell": {"a": 4.918, "c": 8.134}, "sites": [["Nb", "4f", "1/3", "2/3", 0.0574], ["Fe", "6h", 0.8269, 0.6538, 0.25], ["Rh", "2a", 0, 0, 0]], "relaxed_in": "r²SCAN", "starting_structure": "a calculated one from the Alexandria database"}, "values": {"magnetic_order": "antiferromagnetic", "kind_of_order_is_decided_in_this_method": true, "net_moment_μB_per_formula_unit": 0.0, "site_moments_μB": {"Nb": [0.03, -0.03], "Fe": [2.71, -2.71]}, "list_of_orders": [{"order": "the ground state's order (spins opposed in none of the Fe–Fe pairs at 2.38 Å, none at 2.53 Å and all at 4.35 Å)", "energy_meV_per_magnetic_atom": -61}, {"order": "spins opposed in none of the Fe–Fe pairs at 2.38 Å, 2/3 at 2.53 Å and 2/3 at 4.35 Å", "energy_meV_per_magnetic_atom": -33}, {"order": "spins opposed in none of the Fe–Fe pairs at 2.38 Å, none at 2.53 Å and half at 4.35 Å", "energy_meV_per_magnetic_atom": -30}, {"order": "spins opposed in none of the Fe–Fe pairs at 2.38 Å, 2/3 at 2.53 Å and 1/3 at 4.35 Å", "energy_meV_per_magnetic_atom": -30}, {"order": "parallel spins", "energy_meV_per_magnetic_atom": 0}]}, "ground_state": {"method": "r²SCAN", "program": "dft", "energy_above_hull_meV_per_atom": 59}, "notes_on_the_results": {"notes": ["By their coarse meshes of k-points, the list's energies can be several meV off.", "Spins are parallel out to 4.26 Å, and opposed in all of the Fe–Fe pairs at 4.33 Å and in 2/5 at 4.92 Å. The spins form alternating (001) layers, 4.1 Å apart.", "This is the lowest state found from 15 collinear starts. The list's distances and energies, per Fe, are from rougher runs with fewer k-points, on the structure relaxed from parallel spins. With the two compared states relaxed and with the full k-points, this state lies 66 meV per Fe below parallel spins. The list leaves out further states, from +42 up."]}}